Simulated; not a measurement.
{"formula": "TiVBi", "space_group": "I4/mmm", "property": "Bader charges", "method": {"name": "r²SCAN+rVV10, with Bader's analysis of the density", "program": "our DFT code", "known_error": "In our tests on over 100 crystals, our DFT code's and VASP's mean charges of an element differed by 0.01 e in the median, and by about 0.3 e at most, in perchlorates, where our DFT code's match a calculation with all the electrons."}, "notes": ["A Bader charge is not an oxidation state: in a salt it's usually smaller, and in an alloy it also counts how the atoms share the space.", "Our own script averages the atoms' charges, and gives any maximum of the density on a bond between two like atoms of a non-metal or metalloid to those atoms.", "Electrons between the atoms, as in an electride, count as an atom's unless the density has a maximum there.", "The values leave out spin–orbit coupling.", "The remaining notes are on the crystal's structure and ground state.", "r²SCAN+rVV10 can give a metal moments that are too large, or that the real one lacks, and can choose the wrong order."], "values": {"mean_charges_e": {"Ti": 0.78, "V": -0.17, "Bi": -0.61}, "mean_basin_volumes_Å3": {"Ti": 13.3, "V": 16.0, "Bi": 35.7}}, "structure": {"cell": {"a": 3.369, "c": 22.9}, "sites": [["Ti", "4e", 0, 0, 0.1623], ["V", "4e", 0, 0, 0.2781], ["Bi", "4e", 0, 0, 0.4175]], "relaxed_in": "r²SCAN+rVV10", "starting_structure": "a calculated one from the Alexandria database"}, "ground_state": {"method": "r²SCAN+rVV10", "program": "our DFT code", "energy_above_hull_meV_per_atom": 112, "magnetic_order": "antiferromagnetic"}, "run_times": {"this_property": ["Our DFT code, r²SCAN+rVV10 single point with Bader charges (12 atoms, 484 k-points, spin-polarised): 31 s on 16 vCPUs (AMD EPYC)."]}}